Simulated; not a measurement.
{"formula": "C20H24Cl6Sn2", "space_group": "P-1", "property": "Mössbauer parameters", "of": {"nucleus": "119Sn"}, "method": {"name": "r²SCAN+rVV10", "program": "dft", "known_error": "In our tests its isomer shifts missed 27 measured ones by 0.12 mm/s on average, and its splittings were typically a quarter off, and too large for tin(II)."}, "notes": ["The parameters are for atoms at rest. Velocities are for the γ ray of 23.87 keV. The splitting has the sign of eQVzz, for the excited level's tabulated quadrupole moment Q of −132 mb (Stone, IAEA, INDC(NDS)-0833, 2021).", "The isomer shift is against CaSnO₃ or SnO₂, from the density at the nucleus by a straight line that is fitted to the measured shifts of 27 sites. How well it ranks similar crystals hasn't been tested.", "Spin–orbit coupling is left out, which can move the gradients at and beside Sn. In our tests it moved some heavy elements' by next to nothing, and Bi's in Bi₂Se₃ by over half.", "The remaining notes are on the crystal's structure and ground state.", "In a crystal of molecules, the gap in r²SCAN+rVV10 was typically 35 to 45% narrower than by G₀W₀ in our tests."], "caution": "The crystal's structure or ground state is in some doubt; see the notes after the results.", "values": {"sites": {"Sn": {"isomer_shift_mm_per_s": 1.4, "quadrupole_splitting_mm_per_s": 2.0, "Vzz_1e21_V_per_m2": -24.0, "asymmetry": 0.18, "Vzz_axis": "towards a neighbouring C"}}}, "structure": {"cell": {"a": 6.505, "b": 8.864, "c": 10.469, "alpha": 90.12, "beta": 88.5, "gamma": 80.72}, "sites": [["Sn", "2i", 0.0715, 0.0879, 0.2174], ["C", "2i", 0.0263, 0.3039, 0.1217], ["C", "2i", 0.0905, 0.5072, 0.5397], ["C", "2i", 0.1723, 0.3909, 0.6233], ["C", "2i", 0.1905, 0.6362, 0.5337], ["C", "2i", 0.2194, 0.3321, 0.0463], ["C", "2i", 0.3453, 0.4017, 0.6956], ["C", "2i", 0.3632, 0.647, 0.6062], ["C", "2i", 0.3658, 0.4588, 0.2359], ["C", "2i", 0.4089, 0.3418, 0.1269], ["C", "2i", 0.4446, 0.5296, 0.6883], ["H", "2i", -0.0274, 0.3896, 0.1952], ["H", "2i", 0.1036, 0.2881, 0.6317], ["H", "2i", 0.1029, 0.7072, 0.9401], ["H", "2i", 0.1375, 0.7295, 0.4697], ["H", "2i", 0.1771, 0.4402, -0.0048], ["H", "2i", 0.2601, 0.244, 0.9725], ["H", "2i", 0.246, 0.4268, 0.301], ["H", "2i", 0.3026, 0.5712, 0.1974], ["H", "2i", 0.4066, 0.3073, 0.7569], ["H", "2i", 0.4689, 0.2289, 0.166], ["H", "2i", 0.4392, 0.7468, 0.5959], ["H", "2i", 0.4661, 0.629, 0.9359], ["Cl", "2i", 0.2293, 0.0204, 0.7507], ["Cl", "2i", 0.2437, 0.0554, 0.4101], ["Cl", "2i", 0.2805, 0.9044, 0.0868]], "relaxed_in": "r²SCAN+rVV10", "starting_structure": "a measured one from the Crystallography Open Database"}, "ground_state": {"method": "r²SCAN+rVV10", "program": "dft", "energy_above_hull_meV_per_atom": 88, "magnetic_order": "none"}, "notes_on_the_results": {"notes": ["By Löwdin's projections, Sn's valence shell holds 1.14 s and 1.67 p electrons, of which the p orbital along the axis of Vzz holds 0.64 electrons, and the two across it 0.51 each on average. These counts move charge from anions to cations, so they compare only between sites with like neighbours, and to about 0.03 electron. In our tests an imbalance of under 0.2 electron followed the gradient poorly. In a few test crystals an s electron was worth about +3.6 mm/s of shift, and a p electron −0.4.", "The remaining notes are on the crystal's structure and ground state.", "The crystal's relaxation moved far from the starting structure."]}, "run_times": {"this_property": ["r²SCAN+rVV10 single point with electric field gradients (52 atoms, 72 k-points): 23 s on 16 vCPUs (Intel Xeon).", "r²SCAN+rVV10 single point (52 atoms, 72 k-points): 56 s on 16 vCPUs (Intel Xeon).", "Together these used 21 vCPU-minutes."]}}